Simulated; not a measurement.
{"formula": "ZnS", "space_group": "P3m1", "property": "elastic stiffness", "method": {"name": "r²SCAN, from the stresses under strains of about 1% with the atoms relaxed, at 0 K", "program": "dft", "known_error": "In our tests of r²SCAN on semiconductors and insulators without moments, the bulk modulus was typically 6% from the measured one (167 crystals), and the shear modulus 4%, mostly too high (57)."}, "notes": ["The constants are the independent ones, in Voigt's notation, with x along a and y in the plane of a and b.", "The first three moduli are a polycrystal's, as Hill's means of Reuss's and Voigt's bounds, and they give the sound speeds and the Debye temperature. The hydrostatic bulk modulus is a single crystal's, in the limit of zero pressure. The minimum conductivity is Cahill's estimate of what vibrations alone would carry in the same solid fully disordered, at high temperature, and isn't the crystal's.", "An elastically stable crystal can still have unstable vibrations.", "The remaining notes are on the crystal's structure and ground state.", "The gap in r²SCAN is typically 20 to 30% too narrow, by our tests."], "structure": {"cell": {"a": 3.81, "c": 62.266}, "sites": [["Zn", "1a", 0, 0, 0], ["Zn", "1a", 0, 0, 0.1001], ["Zn", "1a", 0, 0, 0.2501], ["Zn", "1a", 0, 0, 0.4001], ["Zn", "1a", 0, 0, 0.55], ["Zn", "1a", 0, 0, 0.6501], ["Zn", "1a", 0, 0, 0.8], ["Zn", "1b", "1/3", "2/3", 0.05], ["Zn", "1b", "1/3", "2/3", 0.2], ["Zn", "1b", "1/3", "2/3", 0.3001], ["Zn", "1b", "1/3", "2/3", 0.45], ["Zn", "1b", "1/3", "2/3", 0.6], ["Zn", "1b", "1/3", "2/3", 0.75], ["Zn", "1b", "1/3", "2/3", 0.9], ["Zn", "1c", "2/3", "1/3", 0.1501], ["Zn", "1c", "2/3", "1/3", 0.3501], ["Zn", "1c", "2/3", "1/3", 0.5], ["Zn", "1c", "2/3", "1/3", 0.7], ["Zn", "1c", "2/3", "1/3", 0.8499], ["Zn", "1c", "2/3", "1/3", 0.95], ["S", "1a", 0, 0, 0.0375], ["S", "1a", 0, 0, 0.1376], ["S", "1a", 0, 0, 0.2876], ["S", "1a", 0, 0, 0.4375], ["S", "1a", 0, 0, 0.5874], ["S", "1a", 0, 0, 0.6875], ["S", "1a", 0, 0, 0.8375], ["S", "1b", "1/3", "2/3", 0.0876], ["S", "1b", "1/3", "2/3", 0.2375], ["S", "1b", "1/3", "2/3", 0.3376], ["S", "1b", "1/3", "2/3", 0.4875], ["S", "1b", "1/3", "2/3", 0.6376], ["S", "1b", "1/3", "2/3", 0.7875], ["S", "1b", "1/3", "2/3", 0.9375], ["S", "1c", "2/3", "1/3", 0.1875], ["S", "1c", "2/3", "1/3", 0.3876], ["S", "1c", "2/3", "1/3", 0.5375], ["S", "1c", "2/3", "1/3", 0.7375], ["S", "1c", "2/3", "1/3", 0.8874], ["S", "1c", "2/3", "1/3", 0.9875]], "relaxed_in": "r²SCAN", "starting_structure": "a calculated one from the Materials Project"}, "values": {"bulk_modulus_GPa": 78.5, "shear_modulus_GPa": 35.7, "young_modulus_GPa": 93.0, "poisson_ratio": 0.3, "elastically_stable": true, "elastic_constants_GPa": {"C11": 130, "C12": 60.1, "C13": 45.1, "C33": 147, "C44": 30.8, "C14": 0.0}, "density_g_per_cm3": 4.13, "hydrostatic_bulk_modulus_GPa": 78.5, "bulk_modulus_bounds_GPa": [78.5, 78.5], "shear_modulus_bounds_GPa": [35.1, 36.3], "universal_anisotropy_index": 0.17, "bulk_over_shear_modulus": 2.2, "young_moduli_along_x_y_z_GPa": [97.3, 97.3, 125], "linear_compressibilities_along_x_y_z_per_TPa": [4.27, 4.27, 4.19], "longitudinal_sound_speed_km_per_s": 5.52, "transverse_sound_speed_km_per_s": 2.94, "mean_sound_speed_km_per_s": 3.28, "debye_temperature_K": 363, "minimum_lattice_thermal_conductivity_W_per_m_K": 0.87}, "measured": ["Measured on ZnS (phase not stated): Debye temperature 339 K.", "Measured on ZnS (cubic, F-43m): Debye temperature 315 K (300 K).", "Measured on ZnS (phase not stated): Debye temperature 310 K.", "Measured on ZnS (sphalerite, F-43m): Poisson's ratio 0.29 (CVD material).", "Measured on ZnS (phase not stated): Poisson's ratio 0.29.", "Measured on ZnS (F-43m): Poisson's ratio 0.28 (Cleartran).", "Measured on ZnS (F-43m): Young's modulus 87.6 GPa.", "Measured on ZnS (F-43m): Young's modulus 74.5 GPa (Cleartran grade).", "Measured on ZnS (phase not stated): Young's modulus 76 GPa.", "Measured on ZnS (sphalerite, F-43m): bulk modulus 77.1 GPa (298 K, adiabatic).", "Measured on ZnS (cubic, F-43m): bulk modulus 78 GPa (polycrystal, 293 K, isotropic average from single-crystal data).", "Measured on ZnS (zincblende, F-43m): bulk modulus 77.6 GPa.", "Measured on ZnS (phase not stated): density 3980 kg/m³ (298 K).", "Measured on ZnS (hexagonal, P63mc): density 4.087 g/cm³ (298 K).", "Measured on ZnS (wurtzite, P63mc): density 4.09 g/cm³ (natural mineral).", "Measured on ZnS (β, F-43m): longitudinal speed of sound 5.51 km/s.", "Measured on ZnS (F-43m): longitudinal speed of sound 5.4 km/s (from the elastic moduli and density).", "Measured on ZnS (sphalerite, F-43m): shear modulus 31.5 GPa (298 K, isotropic average).", "Measured on ZnS (sphalerite, F-43m): shear modulus 32.3 GPa (isotropic polycrystalline average).", "Measured on ZnS (F-43m): shear modulus 30.9 GPa (isotropic average of measured elastic constants).", "Measured on ZnS (sphalerite, F-43m): transverse speed of sound 2.56 km/s (mean value for mineral).", "Measured on ZnS (F-43m): transverse speed of sound 2.78 km/s (from the shear modulus and density)."], "ground_state": {"method": "r²SCAN", "program": "dft", "energy_above_hull_meV_per_atom": 0, "magnetic_order": "none"}, "run_times": {"this_property": ["r²SCAN relaxation in a fixed cell for the elastic constants, 5 runs (40 atoms, 64 k-points): from 20 s (1 step) to 2.3 min (4 steps) on 16 vCPUs, summing to 6.1 min."]}}